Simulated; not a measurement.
{"material": "amorphous SiO₂/largely crystalline HfO₂ with an oxide layer of 75% Nb and 25% La", "family": "dipole layers between amorphous silica and largely crystalline hafnia", "design": {"dopant": "Nb", "codopant": "La", "share": 25}, "added_cations_1e14_per_cm2": {"La": 1.81, "Nb": 5.44}, "method": "Learned potentials made this structure. NEP89 quenched the two films, and PET-MAD relaxed them, and then, with every mass set to 25 u, melted the middle of the stack at 5000 K, held it at 3200 K for 4.5 ps, cooled it to 1400 K in 9 ps and then to 100 K, and relaxed it. r²SCAN at 500 eV (PAW, Γ point, dipole correction) then relaxed it for up to 12 steps, towards 0.12 eV/Å. Atoms tagged 0 stayed where the potentials put them, and those tagged 2 moved as one body. The undoped stacks' and crystalline oxides' values were calculated beforehand in the DFT code, with the same PAW files. A threshold shift is the vacuum step of a blank, which is the same stack with a layer of HfO₂, less this stack's.", "check_against_measurements": "This method missed its check: for six elements, differences between mean shifts were 0.32 V off, where 0.25 was allowed and predicting no change gives 0.44. That supports a large change's direction, and not its size. The other quantities are unchecked. No measured shift was compared for Nb.", "limits": "There is no silicon channel, gate metal or fixed charge, and the layer was put at the interface by hand. The potentials have no explicit long-range electrostatics. PET-MAD's energies favour large dipoles more than r²SCAN's do, so it probably exaggerates differences between layers. The slab's free faces can set its gap. The melt's height is fixed by an assumed volume for each oxide, which the added thickness mostly repeats.", "note": "This is one small glass. Its step scatters from glass to glass by 0.6 to 1.2 V, depending on the layer, so only the mean of many is a prediction. A state's shares are as the DFT code divides it among the atoms, and another division would give other shares.", "zero_of_the_shifts": "The blank only adds HfO₂ to HfO₂, which should shift nothing, yet its vacuum step lies 0.26 ± 0.05 V from that of the stack with no layer, for an unknown cause. So the zero of these shifts is unsure by about that much, and those from the blank were mostly more negative than the measured ones. This layer's mean shift is negative from the blank and positive from the stack with no layer, so the calculation doesn't show which way it moves a threshold.", "threshold_shift_of_all_cells_V": {"mean": -0.256, "standard_error": 0.071, "cells": 127, "mean_from_the_stack_with_no_layer": 0.009}, "r2SCAN": {"vacuum_step_hafnia_less_silica_eV": -0.997, "slab_gap_eV": 3.132, "highest_filled_state_shares": {"O": 0.94, "Si": 0.0, "Hf": 0.05, "La": 0.0, "Nb": 0.01}, "lowest_empty_state_shares": {"O": 0.32, "Si": 0.01, "Hf": 0.04, "La": 0.01, "Nb": 0.63}, "threshold_shift_V": -0.596, "largest_force_left_eV_per_angstrom": 0.063, "dopants": {"La": {"effective_coordination_number": 5.93, "oxygen_bond_angstrom": 2.467, "share_of_its_oxygens_on_Si": 0.43, "share_of_its_oxygens_on_Hf": 0.36}, "Nb": {"effective_coordination_number": 4.87, "oxygen_bond_angstrom": 1.929, "share_of_its_oxygens_on_Si": 0.26, "share_of_its_oxygens_on_Hf": 0.67}}, "Si_O_Si_bridges": 43, "oxygens_on_one_Si": 10, "O_O_bonds": 0}, "structure_from_the_learned_potentials": {"cell_angstrom": [10.5, 10.5, 30.0], "elements": "O O O Si O O Si O O Si Si Si O O Si Si O Si O Si O Si Si Si O O Si O Si O O O Si Si O O Si O O Si O O Si O O O O O O O O O O Si O Si Si O O Si O O O O O O O O Si O O O O O O O Hf Hf Hf Hf Hf Hf O Hf O Hf O O O O Hf O Hf O O O Hf O O Hf O O O O O O Hf Hf O O O O Hf Hf O O O O O O O O O O Hf O O O O O Hf Hf Hf Hf O Hf O Hf O O O O O Hf O O O La Nb O O O O La O O Nb O O O Nb O O O Nb Nb O Nb O O", "tags": "10010000100000111011110111110010001010000100001011110011000110000111010121122221211111121222112222112211111121212121211121222121221122221212122111111111111111111111111111", "positions_angstrom": [[8.03, 8.897, 18.497], [1.394, 6.51, 7.688], [8.62, 4.161, 5.431], [1.018, 6.923, 11.314], [8.257, 10.079, 8.971], [5.277, 7.773, 5.903], [3.845, 8.242, 6.471], [9.301, 0.424, 6.869], [4.999, 8.335, 10.5], [4.896, 7.31, 9.181], [1.675, 0.043, 9.056], [8.517, 4.153, 8.559], [9.757, 8.275, 7.602], [2.667, 0.768, 8.019], [8.525, 9.898, 10.613], [6.696, 1.872, 11.38], [5.271, 1.709, 12.153], [6.628, 7.547, 6.757], [4.433, 5.918, 9.842], [1.1, 9.908, 11.729], [3.92, 2.246, 10.077], [7.621, 7.421, 12.376], [4.367, 3.67, 6.474], [4.791, 8.166, 12.116], [10.06, 10.032, 11.118], [0.331, 6.595, 12.764], [8.083, 4.543, 11.611], [2.324, 9.098, 15.719], [2.022, 5.938, 6.306], [6.277, 7.185, 8.324], [8.12, 8.392, 11.188], [3.202, 4.806, 6.339], [3.911, 0.792, 7.009], [8.727, 9.536, 7.52], [6.503, 2.373, 9.836], [3.847, 7.892, 8.074], [1.251, 9.521, 16.884], [3.892, 2.138, 6.051], [4.679, 3.568, 8.063], [0.535, 7.675, 8.409], [0.061, 2.708, 6.6], [7.384, 3.163, 12.058], [7.195, 4.681, 6.101], [7.486, 8.92, 6.689], [1.434, 8.998, 8.653], [0.747, 5.16, 5.589], [8.424, 7.09, 13.75], [3.81, 9.864, 6.228], [0.161, 7.073, 9.916], [7.584, 0.513, 11.362], [6.214, 8.05, 12.932], [2.606, 2.328, 12.544], [7.202, 4.192, 7.639], [10.064, 4.243, 6.25], [7.184, 5.894, 11.912], [3.714, 5.576, 11.268], [5.148, 2.332, 8.991], [7.341, 6.294, 6.04], [0.371, 0.977, 8.855], [3.908, 2.554, 11.68], [2.049, 0.152, 10.619], [2.702, 7.331, 5.716], [9.688, 4.899, 7.702], [8.979, 2.593, 8.676], [5.714, 4.137, 5.623], [2.119, 5.745, 11.068], [4.258, 4.172, 11.802], [8.393, 4.719, 10.043], [9.943, 1.676, 7.724], [1.655, 8.373, 11.609], [5.21, 1.019, 8.005], [4.028, 9.316, 12.97], [10.043, 0.932, 24.569], [4.668, 4.66, 15.888], [8.081, 1.094, 17.806], [1.294, 3.326, 22.553], [3.046, 4.743, 23.034], [1.294, 2.08, 24.141], [8.299, 7.325, 24.144], [4.064, 5.66, 17.587], [6.546, 4.744, 23.034], [8.405, 4.478, 19.883], [7.097, 10.169, 20.767], [8.184, 8.293, 20.467], [4.663, 5.963, 19.474], [4.781, 3.814, 20.263], [3.537, 1.29, 14.975], [8.305, 8.574, 22.562], [8.867, 1.349, 15.288], [1.295, 5.853, 22.754], [10.046, 9.989, 23.047], [1.297, 8.575, 22.561], [1.243, 5.702, 19.731], [9.909, 9.6, 20.935], [10.049, 8.621, 24.524], [3.045, 8.623, 24.517], [8.295, 2.078, 24.139], [3.043, 3.376, 24.509], [2.101, 5.87, 17.75], [8.001, 3.049, 16.377], [10.044, 3.374, 24.514], [4.794, 0.605, 22.75], [10.268, 4.739, 20.88], [8.92, 2.324, 20.194], [7.49, 6.964, 16.777], [2.465, 7.229, 20.395], [3.42, 0.325, 19.253], [9.278, 7.043, 17.726], [4.797, 5.857, 22.746], [3.22, 9.602, 20.901], [6.542, 3.374, 24.505], [4.444, 3.698, 18.224], [3.043, 9.991, 23.043], [6.308, 8.611, 17.266], [3.05, 6.18, 24.562], [6.414, 7.601, 20.872], [8.297, 0.601, 22.755], [1.366, 3.656, 18.874], [3.991, 1.18, 17.57], [2.844, 4.488, 20.877], [3.044, 0.935, 24.565], [7.702, 3.915, 18.109], [1.293, 0.603, 22.756], [4.792, 3.331, 22.551], [6.544, 9.992, 23.043], [8.294, 6.46, 19.517], [6.546, 6.181, 24.562], [6.056, 2.091, 19.823], [8.301, 3.326, 22.553], [8.297, 5.854, 22.75], [1.571, 2.638, 20.499], [4.538, 7.844, 20.465], [4.793, 2.081, 24.135], [4.798, 7.327, 24.141], [10.046, 6.179, 24.567], [10.046, 4.74, 23.039], [1.451, 0.721, 19.867], [1.297, 7.326, 24.145], [0.649, 4.345, 14.657], [6.548, 8.623, 24.514], [4.981, 7.182, 16.712], [4.796, 8.579, 22.558], [6.542, 0.934, 24.563], [1.214, 8.968, 20.335], [10.055, 3.117, 16.757], [5.145, 9.594, 15.751], [10.133, 5.262, 18.312], [1.217, 1.99, 14.303], [9.031, 0.02, 16.532], [2.027, 9.396, 18.309], [4.142, 6.698, 12.387], [7.696, 9.46, 15.926], [4.932, 9.132, 18.883], [6.315, 6.036, 14.942], [6.602, 4.514, 20.871], [1.2, 10.457, 13.223], [4.286, 2.691, 16.494], [6.072, 2.43, 16.032], [10.284, 8.754, 16.919], [2.355, 3.351, 16.307], [7.59, 1.175, 19.732], [0.115, 7.521, 19.434], [9.368, 4.537, 12.572], [8.154, 4.576, 15.064], [9.875, 5.614, 14.097], [3.714, 9.964, 14.754], [10.234, 6.148, 16.007], [0.789, 4.432, 16.816], [0.605, 0.453, 16.439], [3.508, 2.074, 20.316]]}, "structure_after_r2SCAN": {"cell_angstrom": [10.5, 10.5, 30.0], "elements": "O O O Si O O Si O O Si Si Si O O Si Si O Si O Si O Si Si Si O O Si O Si O O O Si Si O O Si O O Si O O Si O O O O O O O O O O Si O Si Si O O Si O O O O O O O O Si O O O O O O O Hf Hf Hf Hf Hf Hf O Hf O Hf O O O O Hf O Hf O O O Hf O O Hf O O O O O O Hf Hf O O O O Hf Hf O O O O O O O O O O Hf O O O O O Hf Hf Hf Hf O Hf O Hf O O O O O Hf O O O La Nb O O O O La O O Nb O O O Nb O O O Nb Nb O Nb O O", "tags": "10010000100000111011110111110010001010000100001011110011000110000111010121122221211111121222112222112211111121212121211121222121221122221212122111111111111111111111111111", "positions_angstrom": [[7.99, 9.186, 17.983], [1.394, 6.51, 7.688], [8.62, 4.161, 5.431], [1.043, 6.954, 11.243], [8.257, 10.079, 8.971], [5.277, 7.773, 5.903], [3.845, 8.242, 6.471], [9.301, 0.424, 6.869], [5.035, 8.364, 10.431], [4.896, 7.31, 9.181], [1.675, 0.043, 9.056], [8.517, 4.153, 8.559], [9.757, 8.275, 7.602], [2.667, 0.768, 8.019], [8.555, 9.946, 10.607], [6.696, 1.907, 11.384], [5.259, 1.753, 12.143], [6.628, 7.547, 6.757], [4.434, 5.923, 9.836], [1.169, 9.912, 11.702], [3.917, 2.269, 10.056], [7.633, 7.499, 12.303], [4.367, 3.67, 6.474], [4.807, 8.218, 12.029], [10.089, 10.061, 11.172], [0.278, 6.733, 12.635], [8.098, 4.578, 11.574], [2.25, 9.142, 15.399], [2.022, 5.938, 6.306], [6.277, 7.185, 8.324], [8.121, 8.434, 11.096], [3.202, 4.806, 6.339], [3.911, 0.792, 7.009], [8.727, 9.536, 7.52], [6.502, 2.382, 9.834], [3.847, 7.892, 8.074], [1.157, 9.678, 16.476], [3.892, 2.138, 6.051], [4.679, 3.568, 8.063], [0.535, 7.675, 8.409], [0.061, 2.708, 6.6], [7.383, 3.212, 12.046], [7.195, 4.681, 6.101], [7.486, 8.92, 6.689], [1.434, 8.998, 8.653], [0.747, 5.16, 5.589], [8.464, 7.248, 13.648], [3.81, 9.864, 6.228], [0.145, 7.067, 9.883], [7.621, 0.566, 11.362], [6.218, 8.112, 12.851], [2.534, 2.42, 12.402], [7.202, 4.192, 7.639], [10.064, 4.243, 6.25], [7.198, 5.934, 11.919], [3.721, 5.6, 11.264], [5.148, 2.332, 8.991], [7.341, 6.294, 6.04], [0.371, 0.977, 8.855], [3.9, 2.601, 11.645], [2.077, 0.188, 10.596], [2.702, 7.331, 5.716], [9.688, 4.899, 7.702], [8.979, 2.593, 8.676], [5.714, 4.137, 5.623], [2.13, 5.757, 11.059], [4.292, 4.21, 11.805], [8.317, 4.77, 10.0], [9.943, 1.676, 7.724], [1.725, 8.39, 11.498], [5.21, 1.019, 8.005], [4.024, 9.444, 12.688], [9.97, 1.292, 24.101], [4.298, 4.92, 15.444], [7.916, 1.321, 17.361], [1.221, 3.685, 22.085], [2.974, 5.102, 22.566], [1.221, 2.44, 23.672], [8.227, 7.684, 23.676], [3.904, 5.95, 17.173], [6.473, 5.103, 22.565], [8.337, 4.77, 19.467], [7.025, 10.5, 20.286], [8.115, 8.631, 20.001], [4.575, 6.286, 19.036], [4.712, 4.158, 19.819], [3.378, 1.476, 14.754], [8.232, 8.934, 22.093], [8.823, 1.509, 14.927], [1.223, 6.213, 22.285], [9.974, 10.348, 22.579], [1.225, 8.934, 22.092], [1.16, 6.03, 19.379], [9.832, 9.962, 20.466], [9.977, 8.981, 24.055], [2.972, 8.983, 24.049], [8.222, 2.437, 23.671], [2.971, 3.735, 24.041], [1.962, 6.156, 17.406], [7.922, 3.155, 16.026], [9.972, 3.733, 24.046], [4.722, 0.964, 22.282], [10.174, 5.076, 20.476], [8.917, 2.624, 19.737], [7.376, 7.157, 16.386], [2.383, 7.564, 19.988], [3.342, 0.628, 18.797], [9.148, 7.264, 17.342], [4.724, 6.217, 22.278], [3.168, 9.942, 20.435], [6.47, 3.734, 24.036], [4.396, 4.027, 17.796], [2.971, 10.351, 22.575], [6.168, 8.814, 16.782], [2.977, 6.54, 24.094], [6.352, 7.956, 20.432], [8.225, 0.961, 22.286], [1.269, 3.941, 18.493], [4.253, 1.475, 17.254], [2.761, 4.824, 20.426], [2.972, 1.294, 24.097], [7.616, 4.11, 17.716], [1.22, 0.962, 22.288], [4.72, 3.69, 22.082], [6.472, 10.352, 22.574], [8.178, 6.76, 19.116], [6.474, 6.54, 24.093], [6.018, 2.458, 19.483], [8.228, 3.685, 22.084], [8.225, 6.214, 22.282], [1.498, 2.905, 20.095], [4.475, 8.148, 20.02], [4.721, 2.44, 23.666], [4.726, 7.687, 23.672], [9.973, 6.538, 24.098], [9.974, 5.1, 22.57], [1.375, 1.034, 19.384], [1.224, 7.685, 23.677], [0.717, 4.552, 14.467], [6.475, 8.982, 24.046], [4.889, 7.371, 16.221], [4.724, 8.939, 22.09], [6.47, 1.294, 24.095], [1.131, 9.288, 19.892], [9.968, 3.282, 16.455], [4.967, 9.826, 15.37], [9.984, 5.482, 18.0], [1.04, 2.189, 14.113], [8.904, 0.129, 16.162], [1.942, 9.665, 17.898], [4.169, 6.749, 12.354], [7.598, 9.647, 15.427], [4.849, 9.352, 18.401], [6.182, 5.977, 14.627], [6.516, 4.877, 20.426], [1.423, 10.459, 13.185], [4.172, 2.942, 16.091], [5.978, 2.961, 15.472], [10.192, 8.924, 16.505], [2.245, 3.42, 16.096], [7.528, 1.528, 19.297], [0.002, 7.82, 19.056], [9.472, 4.56, 12.381], [8.193, 4.712, 14.732], [9.821, 5.728, 13.932], [3.499, 10.157, 14.386], [10.192, 6.315, 15.759], [0.69, 4.6, 16.582], [0.525, 0.61, 16.036], [3.428, 2.384, 19.855]]}, "run_times": ["melt and quench of 2 cells with the learned potential PET-MAD, 64 runs (170 atoms): 2,543 to 5,488 s each on 4 vCPUs (AMD EPYC, Intel Xeon).", "r²SCAN relaxation, 128 runs (170 atoms): 110 to 845 s each on 16 vCPUs (AMD EPYC, Intel Xeon).", "HSE06 single point, 4 runs (170 atoms): 463 to 545 s each on 16 vCPUs (AMD EPYC)."]}